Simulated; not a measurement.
{"formula": "Mg3BiN", "space_group": "Pm-3m", "property": "point defect", "of": {"defect": "Mg vacancy"}, "method": {"name": "HSE06 supercell at one k-point, with the atoms held where r²SCAN left them after a search in PBEsol, and corrected for its size", "program": "VASP 6.6.1, with our DFT code for the band gap and the permittivities, and pydefect 0.10.1 for the correction"}, "notes": ["At a charge of 0 or above, the vacancy's holes can bond the anions around it in many ways. So further starting structures brought those anions together, or moved one towards the empty site. The most promising new structures, if any, were also relaxed in r²SCAN, and count where it finds them clearly lower. A still lower one isn't ruled out.", "A shallow level's depth isn't the hybrid's own, since the model takes its mass and permittivity from the study in r²SCAN.", "The remaining notes are on the crystal's structure and ground state.", "Without spin–orbit coupling, the gap in r²SCAN of a compound of Pb, Bi or Po can be far wider than the real one, as it is in PbTe and Bi₂Te₃.", "With spin–orbit coupling a gap in r²SCAN is usually too narrow, so it needn't be nearer the real one than the gap without."], "caution": "Some of these results are doubtful; see the notes after them.", "structure": {"cell": {"a": 4.396}, "sites": [["Mg", "3c", 0, 0.5, 0.5], ["Bi", "1a", 0, 0, 0], ["N", "1b", 0.5, 0.5, 0.5]], "relaxed_in": "r²SCAN", "starting_structure": "a calculated one from the Open Quantum Materials Database"}, "values": {"host_band_gap_eV": 1.26, "stable_charges": [0, -1, -2], "transition_levels": [{"charges": "0/-1", "above_valence_band_eV": 0.0, "below_conduction_band_eV": 1.26, "kind": "shallow acceptor"}, {"charges": "-1/-2", "above_valence_band_eV": 0.03, "below_conduction_band_eV": 1.23, "kind": "shallow acceptor"}]}, "ground_state": {"method": "r²SCAN", "program": "our DFT code", "energy_above_hull_meV_per_atom": 0, "magnetic_order": "none"}, "notes_on_the_results": {"notes": ["Charges from +4 to −2 were calculated, in a supercell of 50 atoms whose images lie 9.8 Å apart. There, at one mean-value k-point, away from Γ, VASP relaxed 27 defect structures with PBEsol, and then, with r²SCAN, the best at each charge that the defect held. A relaxation stops, often at its first step in the second functional, once it is predicted to gain under 4 meV more in the first or 8 meV in the second, and that gain is counted. One that runs out of steps may have up to 50 meV left. The size correction (after Kumagai and Oba) uses a static permittivity of 27.", "VASP then ran HSE06 on two of the defect's structures and on the perfect cell, with the atoms held. Those are the states that were stable in r²SCAN or might become so, and the hybrid hasn't tested any other charge. The valence-band top is the perfect cell's highest level, moved by r²SCAN's step from its k-point to the true top, and the gap of 1.3 eV is HSE06's by our DFT code. These values leave out spin–orbit coupling, which narrows the ground state's gap by 0.41 eV.", "As the Fermi level rises through the gap, the defect's charge goes from 0 to −1, then −2. (0/−1) is shallow: no deeper state of its hole was found, and a hydrogen-like model with a calculated band mass of 0.4 free-electron masses binds it by under 0.01 eV. (−1/−2) is shallow: no deeper state of its hole was found, and a hydrogen-like model with a calculated band mass of 0.4 free-electron masses binds it by roughly 0.03 eV. No positive state was found to be stable in the gap.", "Counting from the valence-band top, the study from r²SCAN's energies, in the same gap, has (0/−1) shallow, under 0.01 eV from the valence-band top by a hydrogen-like model; (−1/−2) shallow, about 0.03 eV from the valence-band top by a hydrogen-like model.", "At a charge of −2, its 2 nearest N (at first 2.20 Å away) move about 0.25 Å outwards.", "In HSE06 some of the charge is in a band at a charge of −1, so that state is left out.", "These further numbers aren't settled. A state at a charge of −1 isn't counted, since some of the charge is in a band. If it is counted, then by HSE06's own states, at −1 and −2, (−1/−2) lies 0.12 eV above the valence-band top. The energy of so spread a hole depends on the cell. At its one k-point, the perfect crystal's highest filled level lies 0.41 eV below the valence-band top, and the hole gains up to 0.15 eV by exchange with itself."], "on_the_method": {"known_error": "This sort of defect wasn't checked systematically, but donors' levels deeper than 0.1 eV were 0.3 eV from measured ones on average, and anion vacancies' 0.5 eV."}}, "run_times": {"this_property": ["Our DFT code, r²SCAN single point (5 atoms, 108 k-points): 5 s on 4 vCPUs (AMD EPYC).", "Our DFT code, HSE06 single point with band energies (5 atoms, 256 k-points, bands at 3 k-points): 24 s on 16 vCPUs (Intel Xeon).", "Our DFT code, r²SCAN single point with band energies (5 atoms, 256 k-points, bands at 4 k-points): 8 s on 4 vCPUs (Intel Xeon).", "Our DFT code, r²SCAN DFPT Γ-point phonons, permittivity and Born charges with their ground state (5 atoms, 256 k-points, 2,048-point k-mesh for the density and further k-points of its own for the field's response): 2.0 min on 4 vCPUs (Intel Xeon).", "pydefect, finite-size charge corrections, 27 runs: 1 to 2 s each on 4 vCPUs, summing to 53 s.", "Its runs, timed or not, include those on the perfect crystal, and the semilocal search for the defect's structures."]}}